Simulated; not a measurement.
{"formula": "CuMnTe4", "space_group": "P2/m", "property": "surface energy and work function", "of": {"face": "(0 0 1)", "termination": "half a plane of Cu, with Te at 1.08 Å beneath it as cut"}, "method": {"name": "r²SCAN+rVV10 on a slab", "program": "dft", "known_error": "In our r²SCAN tests on four faces of Fe and Ni, work functions were 0.25 to 1.0 eV too low, and Fe's mean surface energy matched measurement; other magnets' are untested."}, "notes": ["The slab was started in the crystal's magnetic order, and no other was tried at the face.", "The surface stress is rough: in our test on one face of a metal, it went from 0.8 to 1.9 N/m with the mesh and the thickness.", "The moments are sizes, for each element's outermost atoms, however deep those lie. Each is within a sphere whose radius is about 0.4 of its atom's shortest bond, so a change in that bond at the face changes the value by that alone.", "The cut leaves half of one plane on each side, and a face that ends in a whole plane can have very different values.", "The cut breaks 13.6 Cu–Te (2.57 to 3.09 Å) bonds per nm², for the two new faces together.", "The slab is bare and stoichiometric. A learned potential (PET-OMat) chose its cut and starting positions, from which r²SCAN+rVV10 relaxed it. A reconstruction may have been missed, and no other thickness was tried.", "The values leave out spin–orbit coupling.", "The remaining notes are on the crystal's structure and ground state.", "r²SCAN+rVV10 can give a metal moments that are too large, or that the real one lacks, and can choose the wrong order."], "caution": "Some of these results are doubtful; see the notes after them.", "structure": {"cell": {"a": 5.572, "b": 3.956, "c": 7.104, "beta": 91.07}, "sites": [["Cu", "1a", 0, 0, 0], ["Mn", "1f", 0, 0.5, 0.5], ["Te", "2m", 0.3053, 0, 0.3672], ["Te", "2n", 0.2185, 0.5, 0.8475]], "relaxed_in": "r²SCAN+rVV10", "starting_structure": "a calculated one from the Alexandria database", "slab": {"atoms": 24, "thickness_A": 14.2, "surface_cell": {"a": 6.83, "b": 6.83, "gamma": 70.7}}}, "values": {"surface_energy_J_per_m2": 0.48, "work_function_eV": 5.21, "tensile_surface_stress_averaged_over_directions_N_per_m": 0.1, "outer_atoms_move_out_from_slab_middle_A": {"Cu": -2.09}, "moment_within_spheres_of_topmost_atoms_μB": {"Mn": 3.69}, "their_moment_within_spheres_in_the_crystal_μB": {"Mn": 3.91}}, "ground_state": {"method": "r²SCAN+rVV10", "program": "dft", "energy_above_hull_meV_per_atom": 38, "magnetic_order": "ferromagnetic", "kind_of_order_is_decided_in_this_method": false}, "notes_on_the_results": {"notes": ["Relaxing forms new Cu–Te bonds of 2.59 Å in place of severed ones.", "It moves Cu atoms by up to 2.6 Å, so the values are of a face that has rearranged, and may no longer end as it was cut.", "Another cut of this face gives 0.47 J/m², as the mean of its two sides.", "Another cut of this face gives 0.56 J/m², as the mean of its two sides.", "The remaining notes are on the crystal's structure and ground state.", "Another structure of this formula, one built by analogy with a form of CuMnSe₄, in space group P2_1/c, lies 17 meV per atom below the crystal.", "The magnetic order is undecided, since the lowest states are too close to rank with confidence."]}, "run_times": {"this_property": ["The learned potential PET-OMat, first guess at the structure, which DFT may not use (6 atoms): 9 s on 4 vCPUs (AMD EPYC).", "The learned potential PET-OMat, screening and relaxations of candidate slabs, 3 runs (at most 96 atoms): from 55 s (1 face) to 4.8 min (13 faces) on 16 vCPUs (AMD EPYC), summing to 7.3 min.", "r²SCAN+rVV10 relaxation in a fixed cell, 6 runs (spin-polarised, cell with vacuum): from 31 s (12 atoms, 70 k-points, 6 steps) to 3.9 min (36 atoms, 25 k-points, 7 steps) on 16 vCPUs, summing to 15 min.", "r²SCAN+rVV10 single point, 12 runs (spin-polarised): from 25 s (6 atoms, 1,400 k-points) to 6.6 min (36 atoms, 49 k-points, cell with vacuum) on 16 vCPUs, summing to 23 min.", "Together these used 12 vCPU-hours.", "These runs were for 6 cuts of its faces together."]}}